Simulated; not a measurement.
{"formula": "MoCoGe", "space_group": "Pnma", "property": "a calculation that gave no result", "of": {"calculation": "magnetocrystalline anisotropy", "settings": {"functional": "r2SCAN", "self-consistent": false}}, "method": {"name": "magnetocrystalline anisotropy, for the crystal as relaxed in r²SCAN", "program": "dft"}, "notes": ["The remaining notes are on the crystal's structure and ground state.", "r²SCAN puts the magnetic metals Cr, Fe and Co too low in energy beside many of their compounds, so one that has been made can seem unstable, most of all where that element is among its competing phases.", "r²SCAN can give a metal moments that are too large, or that the real one lacks, and can choose the wrong order."], "structure": {"cell": {"a": 6.054, "b": 3.771, "c": 6.978}, "sites": [["Mo", "4c", 0.0218, 0.25, 0.1849], ["Co", "4c", 0.1439, 0.25, 0.561], ["Ge", "4c", 0.2653, 0.25, 0.8819]], "relaxed_in": "r²SCAN", "starting_structure": "a calculated one from the Open Quantum Materials Database"}, "ground_state": {"method": "r²SCAN", "program": "dft", "energy_above_hull_meV_per_atom": 50, "magnetic_order": "ferromagnetic"}, "notes_on_the_results": {"notes": ["The anisotropy is not settled, since the spins' response to spin–orbit coupling comes out unstable. An unstable response may be the method's fault, or the calculated collinear order may be no minimum."]}, "run_times": {"this_calculation": ["r²SCAN single point with force-theorem magnetic anisotropy, stopped by an error, 3 runs (12 atoms, 256 k-points, spin-polarised): 46 s to 2.2 min each on 16 vCPUs (AMD EPYC), summing to 3.9 min."]}}